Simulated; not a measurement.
{"formula": "C15H12N4O", "space_group": "P-1", "property": "relaxed structure and formation energy", "method": {"name": "r²SCAN+rVV10", "program": "dft", "known_error": "On molecular and organic crystals with hydrogen in our tests, none with a Hubbard U, it put 14 formation energies 0.1 eV per atom below their measured enthalpies, and made volumes 5% too small, on average. Its competing phases and elements may have used any of our builds. Put on one zero, their energies agreed within 0.13 meV per atom in nine of ten, but about one magnetic run in fifty ended in another state."}, "notes": ["The hull is built from a list of measured and predicted phases of these elements, in the same method. Most of those were relaxed by a learned potential and then loosely by DFT, which in a few left the potential's cell as it was.", "The formation energy leaves out zero-point energy, which matters with so much hydrogen.", "The cohesive energy is relative to free atoms, and not to free molecules.", "An organic compound can lie far above the hull and still keep, since its bonds change only over high barriers.", "The groups are judged by their atoms' distances, and leave out bonds to metals.", "A label such as C1 counts that element's sites, in the structure's order.", "The formation energy is relative to graphite, H₂ molecules, O₂ molecules and N₂ molecules.", "Our list of phases has no other structure of this formula, so none was compared.", "In a crystal of molecules, the gap in r²SCAN+rVV10 was typically 35 to 45% narrower than by G₀W₀ in our tests."], "structure": {"cell": {"a": 3.764, "b": 10.496, "c": 15.216, "alpha": 76.17, "beta": 84.34, "gamma": 81.23}, "sites": [["C", "2i", 0.0435, 0.31, 0.2064], ["C", "2i", 0.092, 0.3398, 0.2889], ["C", "2i", 0.0743, 0.8163, 0.7971], ["C", "2i", 0.1128, 0.4025, 0.1258], ["C", "2i", 0.1988, 0.46, 0.2908], ["C", "2i", 0.1947, 0.906, 0.7196], ["C", "2i", 0.2225, 0.5218, 0.1279], ["C", "2i", 0.2634, 0.5517, 0.2104], ["C", "2i", 0.2627, 0.0428, 0.8178], ["C", "2i", 0.2872, 0.0246, 0.728], ["C", "2i", 0.3181, 0.2605, 0.6434], ["C", "2i", 0.3242, 0.1686, 0.9241], ["C", "2i", 0.3863, 0.6944, 0.4953], ["C", "2i", 0.3993, 0.9107, 0.426], ["C", "2i", 0.4033, 0.1243, 0.6494], ["H", "2i", 0.048, 0.2688, 0.3523], ["H", "2i", 0.0791, 0.379, 0.0619], ["H", "2i", 0.0577, 0.1524, 0.955], ["H", "2i", 0.1596, 0.2976, 0.6976], ["H", "2i", 0.2113, 0.8834, 0.6532], ["H", "2i", 0.2337, 0.4825, 0.3551], ["H", "2i", 0.2755, 0.5919, 0.0645], ["H", "2i", 0.2977, 0.6201, 0.5526], ["H", "2i", 0.3194, 0.0142, 0.4277], ["H", "2i", 0.3507, 0.6448, 0.2121], ["H", "2i", 0.3695, 0.2698, 0.9192], ["H", "2i", 0.4751, 0.9013, 0.036], ["O", "2i", 0.3581, 0.1536, 0.8315], ["N", "2i", 0.0563, 0.8428, 0.879], ["N", "2i", 0.1541, 0.9543, 0.889], ["N", "2i", 0.2941, 0.8215, 0.4983], ["N", "2i", 0.4222, 0.3509, 0.5719]], "relaxed_in": "r²SCAN+rVV10", "before_relaxation": {"source": "a measured one from the Crystallography Open Database", "space_group": "P-1", "cell": {"a": 3.887, "b": 10.556, "c": 15.381, "alpha": 76.94, "beta": 83.2, "gamma": 81.19}, "sites": [["C", "2i", 0.0342, 0.3067, 0.2076], ["C", "2i", 0.0874, 0.3356, 0.2888], ["C", "2i", 0.0873, 0.8185, 0.7964], ["C", "2i", 0.0999, 0.3985, 0.1281], ["C", "2i", 0.1992, 0.454, 0.2908], ["C", "2i", 0.1998, 0.9086, 0.7193], ["C", "2i", 0.2134, 0.5162, 0.1308], ["C", "2i", 0.2616, 0.5444, 0.212], ["C", "2i", 0.282, 0.0413, 0.8178], ["C", "2i", 0.2969, 0.0249, 0.7283], ["C", "2i", 0.3238, 0.2595, 0.6459], ["C", "2i", 0.3679, 0.1649, 0.9232], ["C", "2i", 0.3865, 0.6955, 0.4921], ["C", "2i", 0.3945, 0.9098, 0.4248], ["C", "2i", 0.4106, 0.1248, 0.6503], ["H", "2i", 0.057, 0.276, 0.3421], ["H", "2i", 0.062, 0.3807, 0.0713], ["H", "2i", 0.138, 0.1512, 0.9541], ["H", "2i", 0.182, 0.294, 0.6949], ["H", "2i", 0.207, 0.8906, 0.6596], ["H", "2i", 0.233, 0.4727, 0.349], ["H", "2i", 0.259, 0.5769, 0.0758], ["H", "2i", 0.309, 0.6303, 0.5418], ["H", "2i", 0.32, 0.002, 0.4261], ["H", "2i", 0.34, 0.6271, 0.2115], ["H", "2i", 0.413, 0.2544, 0.9198], ["H", "2i", 0.445, 0.8973, 0.0481], ["O", "2i", 0.3793, 0.1523, 0.8309], ["N", "2i", 0.0817, 0.8422, 0.878], ["N", "2i", 0.1831, 0.9538, 0.8886], ["N", "2i", 0.291, 0.8214, 0.4968], ["N", "2i", 0.4241, 0.3503, 0.5751]]}}, "values": {"formation_energy_eV_per_atom": 0.007, "energy_above_hull_meV_per_atom": 270, "cohesive_energy_eV_per_atom": 5.17, "band_gap_eV": 2.46, "gap_is_direct": true, "least_direct_gap_eV": 2.46, "density_g_per_cm3": 1.52, "volume_Å3_per_atom": 9.0, "magnetic_order": "none", "covalent_groups_of_non_metals_per_formula_unit": {"C15H12N4O": 1}, "dimensions_of_bonding": 0, "is_polar": false, "nearest_neighbours_Å": {"C–H": 1.08, "C–N": 1.32, "N–N": 1.32, "C–O": 1.33, "C–C": 1.38}, "neighbours": {"C1, C10 and C15": "3 C at 1.38 to 1.47 Å", "C2, C4, C5, C6, C7 and C8": "1 H at 1.08 to 1.09 Å and 2 C at 1.38 to 1.41 Å (C–C–C 120 to 121°)", "C3": "1 N at 1.33 Å and 2 C at 1.41 and 1.47 Å", "C9": "1 N at 1.32 Å, 1 O at 1.33 Å and 1 C at 1.42 Å", "C11 and C14": "1 H at 1.08 to 1.09 Å, 1 N at 1.33 Å and 1 C at 1.40 Å (N–C–C 123°)", "C12": "3 H (1 at 1.08 and 2 at 1.09 Å) and 1 O at 1.45 Å", "C13": "1 H at 1.09 Å and 2 N at 1.33 and 1.34 Å (N–C–N 126°)", "H1, H2, H3, H4, H5, H6, H7, H8, H9, H10, H11 and H12": "1 C at 1.08 to 1.09 Å", "O": "2 C at 1.33 and 1.45 Å (117° apart)", "N1 and N2": "1 N at 1.32 Å and 1 C at 1.32 to 1.33 Å (N–N–C 120 to 121°)", "N3 and N4": "2 C at 1.33 to 1.34 Å (116 to 117° apart)"}, "lowest_mixture_of_other_formulas": [{"formula": "C", "share_of_atoms": 0.453}, {"formula": "NH3", "space_group": "P2_13", "share_of_atoms": 0.375, "formation_energy_eV_per_atom": -0.365, "structure_is_from": "the Materials Project"}, {"formula": "NH4CH2O2N", "space_group": "Ibam", "share_of_atoms": 0.172, "formation_energy_eV_per_atom": -0.731, "structure_is_from": "the Materials Project"}], "energy_above_that_mixture_meV_per_atom": 270}, "measured": ["Measured at 120 K: a = 3.887 Å, b = 10.556 Å, c = 15.381 Å, α = 76.94°, β = 83.20° and γ = 81.19° (Journal of Organic Chemistry, 2008; COD 4023331). The relaxed volume is 4.9% smaller. In the measured cell, the relaxed fractional coordinates put every atom but H within 0.17 Å of its measured place, and every H within 0.31 Å. A measured place of H is often rough, above all where it was found with X-rays, which hardly see H and put it too near the atom that it is bonded to."], "notes_on_the_results": {"notes": ["DFT reaches this structure both by itself and after a learned potential has taken the relaxation's first steps. No distortion of lower symmetry was looked for, except any that an order of spins or orbitals brings, so the crystal may be unstable against one.", "The strongest bonds, judged by their lengths, form separate C₁₅H₁₂ON₄ groups, and the shortest contact between those is H–H at 2.13 Å. Between atoms other than H it is C–N at 3.17 Å.", "No moments survive from a start with parallel spins.", "The band gap is direct, at the zone-boundary point k = (0.5, 0, 0.5). The conduction bands are as low at the zone-boundary point k = (0.5, 0, 0), to within 0.01 eV. Here k is in the reciprocal axes of the conventional cell."]}, "run_times": {"relaxation_and_ground_state": ["The learned potential PET-MAD, first guess at the structure, which DFT may not use (64 atoms): 46 s on 4 vCPUs (AMD EPYC).", "r²SCAN+rVV10 single point, 2 runs (64 atoms, 20 k-points, spin-polarised): 11 to 17 s each on 16 vCPUs (AMD EPYC).", "r²SCAN+rVV10 relaxation, 5 runs (64 atoms): from 11 s (20 k-points, 2 steps) to 33 s (20 k-points, 14 steps) on 16 vCPUs (AMD EPYC), summing to 1.9 min.", "r²SCAN+rVV10 single point with band energies, 2 runs (64 atoms, 20 k-points): 14 s (bands at 31 k-points) and 22 s (bands at 72 k-points) on 16 vCPUs (AMD EPYC).", "Together these used 50 vCPU-minutes."]}}